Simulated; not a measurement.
{"formula": "PaHCl", "space_group": "R-3m", "property": "band gap", "method": {"name": "HSE06, without phonons or spin–orbit coupling", "program": "dft", "known_error": "In our tests HSE06 left no gap in two magnets that are measured to have one of about 1 eV or more."}, "notes": ["The calculation keeps the crystal's symmetry, so it could miss a gap that needs orbitals or charges to order, or atoms to pair.", "The remaining notes are on the crystal's structure and ground state.", "Few compounds of Pa have been made, so a missing competing phase is likelier than usual.", "A partly filled 5f shell has several states in r²SCAN, and a calculation can end in one that is up to 0.1 eV per atom above the lowest, with another gap and another ranking of the magnetic orders. In our tests, r²SCAN's volumes for metals with moments on uranium, plutonium or americium ran from 6% too small to 15% too large.", "The ground state's moments on protactinium are the spins alone, without the orbital moments that spin–orbit coupling brings. The real moments on protactinium, and their order, may be quite different, and in many such metals they vanish.", "DFT can miss strong correlation in the 5f bands of protactinium, so the real states at the Fermi level may be quite different.", "Without a U, r²SCAN+rVV10 can turn an insulating oxide or halide with moments into a metal.", "r²SCAN+rVV10 can give a metal moments that are too large, or that the real one lacks, and can choose the wrong order."], "caution": "The crystal's structure or ground state is in some doubt; see the notes after the results.", "structure": {"cell": {"a": 3.41, "c": 31.467}, "sites": [["Pa", "6c", 0, 0, 0.2212], ["H", "6c", 0, 0, 0.1487], ["Cl", "6c", 0, 0, 0.3815]], "relaxed_in": "r²SCAN+rVV10", "starting_structure": "a calculated one from the Alexandria database"}, "values": {"band_gap_eV": 0.0, "sizes_of_the_largest_moments_within_atomic_spheres_μB": {"Pa": 0.54}}, "ground_state": {"method": "r²SCAN+rVV10", "program": "dft", "energy_above_hull_meV_per_atom": 73, "band_gap_eV": 0.0, "band_gap_with_spin_orbit_eV": 0.0, "magnetic_order": "ferromagnetic", "kind_of_order_is_decided_in_this_method": false}, "notes_on_the_results": {"notes": ["Neither spin has a gap at the Fermi level in HSE06.", "The remaining notes are on the crystal's structure and ground state.", "The magnetic order is undecided, since the lowest states are too close to rank with confidence."]}, "run_times": {"this_property": ["HSE06 single point with band energies, 2 runs (6 atoms, 128 k-points, bands at 6 k-points, spin-polarised): 2.9 to 3.7 min each on 16 vCPUs (Intel Xeon).", "PBEsol+U single point, 3 runs (6 atoms, 25 k-points, spin-polarised): 7 s each on 4 vCPUs (Intel Xeon), summing to 21 s.", "PBEsol+U search for the lowest filling of the orbitals (6 atoms, 25 k-points, spin-polarised, light settings): 6 s on 4 vCPUs (Intel Xeon).", "Together these used 1.8 vCPU-hours."]}}